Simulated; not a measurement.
{"formula": "LiRaFeF6", "space_group": "P312", "property": "Bader charges", "method": {"name": "r²SCAN+U (U = 2.5 eV on Fe), with Bader's analysis of the density", "program": "our DFT code", "known_error": "In our tests on over 100 crystals, our DFT code's and VASP's mean charges of an element differed by 0.01 e in the median, and by about 0.3 e at most, in perchlorates, where our DFT code's match a calculation with all the electrons."}, "notes": ["A Bader charge is not an oxidation state: in a salt it's usually smaller, and in an alloy it also counts how the atoms share the space.", "Our own script averages the atoms' charges, and gives any maximum of the density on a bond between two like atoms of a non-metal or metalloid to those atoms.", "The values leave out spin–orbit coupling.", "The remaining notes are on the crystal's structure and ground state.", "Nearly all the compounds of Ra from which the hull is built are copies of like elements' compounds, so a missing competing phase is likelier than usual.", "In our tests on five chlorides and bromides, the gap in r²SCAN with a U was up to 1.5 eV too narrow. We have tested no fluoride, whose gap may be several eV too narrow.", "r²SCAN+U can choose the wrong magnetic order, or give one to a crystal that really has none."], "caution": "The crystal's structure or ground state is in some doubt; see the notes after the results.", "structure": {"cell": {"a": 5.296, "c": 5.701}, "sites": [["Li", "1a", 0, 0, 0], ["Ra", "1d", "1/3", "2/3", 0.5], ["Fe", "1e", "2/3", "1/3", 0], ["F", "6l", 0.3456, 0.0627, 0.1975]], "relaxed_in": "r²SCAN+U (U = 2.5 eV on Fe)", "starting_structure": "a guess, made by putting other elements into another crystal's structure, with its cell estimated from like compounds, by learned potentials and a fit to DFT's volumes"}, "values": {"mean_charges_e": {"Li": 0.92, "Ra": 1.81, "Fe": 2.13, "F": -0.81}, "mean_basin_volumes_Å3": {"Li": 3.0, "Ra": 30.0, "Fe": 7.3, "F": 16.0}}, "ground_state": {"method": "r²SCAN+U", "program": "our DFT code", "energy_above_hull_meV_per_atom": 26, "magnetic_order": "antiferromagnetic", "kind_of_order_is_decided_in_this_method": false}, "notes_on_the_results": {"notes": ["The remaining notes are on the crystal's structure and ground state.", "The magnetic order is undecided, since the lowest states are too close to rank with confidence."]}, "run_times": {"this_property": ["Our DFT code, r²SCAN+U single point with Bader charges (18 atoms, 162 k-points, spin-polarised): 2.2 min on 16 vCPUs (Intel Xeon)."]}}